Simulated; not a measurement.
{"formula": "ErMo6S8", "space_group": "R-3", "property": "electric field gradients and quadrupole couplings", "method": {"name": "r²SCAN", "program": "our DFT code", "known_error": "In our tests on 74 crystals, 83 quadrupole couplings of various elements lay typically 10% from the measured ones, and within 25% four times in five, though small ones can be far off."}, "notes": ["The gradients are for atoms at rest. Vzz is the tensor's principal value of largest size. A coupling is the size of eQVzz/h, for the isotope's tabulated quadrupole moment Q (Stone, IAEA, INDC(NDS)-0833, 2021). A site's number counts its element's sites in the structure's order.", "In our tests on five metals of lanthanides with 4f in the core, each relaxed in both codes, our DFT code's and VASP's gradients at atoms other than the lanthanide and Pt differed by up to a quarter, and small ones and their asymmetries by more.", "Any hyperfine field from the 4f moments of Er is left out.", "The remaining notes are on the crystal's structure and ground state.", "Er is calculated as trivalent, with its 4f electrons held in the core, so their moment and levels are left out. Its PAW file is pslibrary's, regenerated with an added f projector that was set by agreement with VASP."], "caution": "Some of these results are doubtful; see the notes after them.", "structure": {"cell": {"a": 9.119, "c": 11.277}, "sites": [["Er", "3a", 0, 0, 0], ["Mo", "18f", 0.0183, 0.1759, 0.402], ["S", "6c", 0, 0, 0.237], ["S", "18f", 0.003, 0.6216, 0.7487]], "relaxed_in": "r²SCAN", "starting_structure": "a calculated one from the Materials Project"}, "values": {"sites": {"Er": {"Vzz_1e21_V_per_m2": null}, "Mo": {"Vzz_1e21_V_per_m2": 3.79, "asymmetry": 0.71, "isotope": "95Mo", "quadrupole_coupling_size_MHz": 2.02, "highest_NQR_line_MHz": 0.559}, "S1": {"Vzz_1e21_V_per_m2": 1.22, "asymmetry": 0.0, "Vzz_axis": "along c (towards a neighbouring Er)", "isotope": "33S", "quadrupole_coupling_size_MHz": 2.05, "highest_NQR_line_MHz": 1.02}, "S2": {"Vzz_1e21_V_per_m2": -3.77, "asymmetry": 0.25, "Vzz_axis": "at 57° to its shortest bond (to Mo)", "isotope": "33S", "quadrupole_coupling_size_MHz": 6.32, "highest_NQR_line_MHz": 3.19}}}, "ground_state": {"method": "r²SCAN", "program": "our DFT code", "energy_above_hull_meV_per_atom": 0, "magnetic_order_without_4f_moments": "none"}, "notes_on_the_results": {"notes": ["In 10²¹ V/m², Vzz comes out as −22.7 (asymmetry 0.00) at Er. That isn't given as a value, since the 4f electrons are frozen as a round shell, which leaves out their own gradient.", "By Löwdin's projections, S1's p orbital along the axis of Vzz holds 1.49 electrons, and the two across it 1.53 each on average; S2's p orbital along the axis of Vzz holds 1.58 electrons, and the two across it 1.49 each on average. These counts move charge from anions to cations, so they compare only between sites with like neighbours, and to about 0.03 electron. In our tests an imbalance of under 0.2 electron followed the gradient poorly.", "At Mo, a coarser mesh of k-points may change the gradient by up to a quarter, or by 0.04 × 10²¹ V/m² where it is small.", "The remaining notes are on the crystal's structure and ground state.", "The ground state's Fermi level lies about 0.2 eV below a gap of about 1.1 eV, with 1 hole between them for every 15 atoms."]}, "run_times": {"this_property": ["Our DFT code, r²SCAN single point with electric field gradients, 2 runs (15 atoms): 10 s (432 k-points) and 15 s (686 k-points) on 16 vCPUs (AMD EPYC).", "Our DFT code, r²SCAN single point (15 atoms, 432 k-points): 20 s on 16 vCPUs (AMD EPYC).", "Together these used 12 vCPU-minutes."]}}